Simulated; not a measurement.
{"formula": "Y5Pd4Al", "space_group": "P4/mmm", "property": "optical response and colour of a metal", "method": {"name": "r²SCAN", "program": "dft", "known_error": "In our tests on 21 metals, its reflectance near 633 nm missed the measured one by 4 percentage points in the median, but by 19 to 28 in copper, TiN and AuAl₂, and in an earlier test by 38 in VN."}, "notes": ["The spectrum is that of independent particles, without local fields or spin–orbit coupling. The free electrons' damping isn't calculated, but taken as 0.1 eV. The transitions between bands are smeared by 0.1 eV, and their lifetimes, which would smooth peaks and dips, are left out.", "A reflectance is a flat surface's at normal incidence, and the colour is that of its mirror reflection in daylight. They and ε are means over polarisations. The film is free-standing and has that mean ε, and the sunlight is AM1.5G. The sphere is far smaller than the wavelength, and a value for a range is a mean over photon energy.", "The lowest plasmon is taken as the first energy at which ε₁ rises through zero with an ε₂ under 2, or under 5 if that zero is sharp. The strongest peak of energy loss can lie far higher. Over 8 eV ε₁ often grazes zero, so the plasmon can be many eV wide, and another zero could have counted. Its energy hasn't been tested against measurement."], "values": {"unscreened_plasma_energy_of_free_electrons_eV": 4.7, "least_unscreened_plasma_energy_over_polarisations_eV": 3.6, "polarisation_of_plasmon_and_onset": "across c", "lowest_plasmon_eV": 11.42, "interband_onset_eV": null, "reflectance_percent": {"450 nm": 42, "550 nm": 50, "633 nm": 50, "650 nm": 51}, "permittivity_at_633_nm": {"ε1": -2.6, "ε2": 12}, "interband_ε2": {"0.5 eV": 70, "0.75 eV": 35, "1 eV": 19, "1.25 eV": 17, "1.5 eV": 16, "2 eV": 12, "3 eV": 6.4, "5 eV": 9.9}, "plasmonic_quality_−ε1/ε2_at_633_nm": 0.22, "colour_CIELAB": {"L*": 76, "a*": -4, "b*": 9, "C*": 10}, "sunlight_absorbed_by_an_opaque_piece_percent": 41, "daylight_through_a_10_nm_film_percent": 37, "width_of_hyperbolic_range_eV": 0.0, "absorption_of_a_small_sphere_in_water_um2_per_um3": {"400 to 700 nm": 27, "700 to 1350 nm": 7.4}, "mean_interband_ε2_from_800_to_2500_nm": 28}, "structure": {"cell": {"a": 3.505, "c": 17.806}, "sites": [["Y", "1a", 0, 0, 0], ["Y", "2g", 0, 0, 0.1969], ["Y", "2g", 0, 0, 0.3921], ["Pd", "2h", 0.5, 0.5, 0.0985], ["Pd", "2h", 0.5, 0.5, 0.2964], ["Al", "1d", 0.5, 0.5, 0.5]], "relaxed_in": "r²SCAN", "starting_structure": "a calculated one from the Alexandria database"}, "ground_state": {"method": "r²SCAN", "program": "dft", "energy_above_hull_meV_per_atom": 36, "magnetic_order": "none"}, "notes_on_the_results": {"notes": ["The free electrons' plasma energy is 4.70 eV (5.2 across c and 3.6 along c). The plasmon is given for light polarised across c, where the crystal conducts best. That polarisation's ε₁ first rises through zero at 2.98 eV, but with an ε₂ of 6.7 that is too damped to count as a plasmon. The lowest zero that is sharp, or has little loss, is the plasmon at 11.42 eV.", "Up to 8 eV, the mean ε₂ of the transitions between bands has a local peak of 9.9 at 5.0 eV. For light polarised across c, the ε₂ of the transitions between bands is already over 1 at 0.3 eV, the lowest energy that is looked at, so no onset is given. A clear window, in which it stays under 1 just above the plasmon, is looked for only where the plasmon lies under 5 eV.", "At 633 nm, depending on the polarisation, it reflects 52% across c and 47% along c, a contrast of 4 points by the unrounded values.", "Between 0.5 and 5 eV, a small sphere of it in water absorbs with its most prominent peak at 2.84 eV, where its cross-section for each volume is 38 μm² per μm³ and ε is −1.1 + 7.0i for the polarisation that absorbs most. By 5 eV that cross-section has risen further, to 47. The sphere's plasmon needs ε₁ near −3.5 and a small ε₂.", "From 2.88 eV to 2.98 eV, ε₁ is negative for one polarisation and positive for another, and that is the widest of several such stretches. But to count as hyperbolic it has to be larger in size than ε₂ in both, and no such range is 0.05 eV wide. Within that stretch it comes nearest at 2.93 eV, where ε is −0.37 + 6.7i across c and 0.34 + 6.2i along c."]}, "run_times": {"this_property": ["r²SCAN single point with independent-particle optics (10 atoms, 288 k-points, 177 bands, k·p interpolation between the k-points): 2.5 min on 4 vCPUs (AMD EPYC)."]}}